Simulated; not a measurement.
{"formula": "Sr3RhZn", "space_group": "Pmmn", "property": "orbital make-up of the electronic states", "method": {"name": "r²SCAN, with Löwdin's projections of the states", "program": "our DFT code", "known_error": "In our tests on 61 crystals, our DFT code and VASP agreed within 0.05 eV on a centre and 1 point on a share nine times in ten, but another choice of orbitals often changes a share by 10 to 60% of itself, and typically moves a centre by 0.1 eV, or by 0.3 for an early metal's d and 0.7 for a metal's p."}, "notes": ["Our DFT code projects the states on free atoms' orbitals, made orthogonal by Löwdin's method, and our own script averages over energy, so counts and shares are approximate.", "A shell's centre is the mean energy of the middle 80% of its filled states, over all its element's atoms, and its marks are the means around their 10% and 90% points. Its count includes its share of the bonds, so a formally empty shell has one too.", "In our tests against measurement (in arXiv:1505.05245 and arXiv:2007.11150), r²SCAN put the d states of Zn and Cd 1.6 to 3.2 eV too high.", "Energies are from the Fermi level, and states are counted down to −12 eV, or −17 for Zn 3d. A shell may have gaps between its marks, so its centre is a mean and needn't be a level. Weight in a distant band can pull a mark far out, and the centre too.", "Densities of states are of both spins, and are converged to about 5%, except beside narrow peaks and in dips. Those at the Fermi level are averaged over about 0.1 eV, so beside a steep edge they take in its tail.", "The rest of the states lies in shells that aren't named, such as most elements' outer s, or in no orbital, as between the atoms. Most metals' empty p shells aren't projected on, so their neighbours' counts and shares take in part of that weight.", "The empty d shell of Sr is projected on for the shares, and not for the counts.", "The d shell of Sr is wide enough to take in part of the neighbours' states, so its weight at the Fermi level can be too high."], "values": {"filled_shells": {"Rh 4d": {"electrons_per_atom": 9.1, "centre_eV": -1.8, "lower_mark_eV": -2.3, "upper_mark_eV": -1.3}, "Zn 3d": {"electrons_per_atom": 10.0, "centre_eV": -7.34, "lower_mark_eV": -7.4, "upper_mark_eV": -7.3}}, "states_at_the_fermi_level_per_eV_per_atom": 0.6, "mean_states_per_eV_per_atom_in_ranges_from_the_fermi_level": {"−1.5 to 0 eV": 0.54, "−0.3 to 0 eV": 0.47, "0 to 0.3 eV": 0.68, "0 to 1.5 eV": 0.97}, "shares_at_the_fermi_level_percent": {"Sr 4d": 58, "Rh 4d": 9, "the rest": 33}, "states_at_the_fermi_level_per_eV_per_atom_of_its_element": {"Sr 4d": 0.58, "Rh 4d": 0.26, "Zn 3d": 0.006}}, "structure": {"origin_choice": 2, "cell": {"a": 4.387, "b": 10.529, "c": 7.136}, "sites": [["Sr", "2a", 0.25, 0.25, 0.2096], ["Sr", "4e", 0.25, 0.0634, 0.7599], ["Rh", "2b", 0.25, 0.75, 0.0965], ["Zn", "2b", 0.25, 0.75, 0.4398]], "relaxed_in": "r²SCAN", "starting_structure": "a calculated one from the Alexandria database"}, "ground_state": {"method": "r²SCAN", "program": "our DFT code", "energy_above_hull_meV_per_atom": 80, "magnetic_order": "none"}, "notes_on_the_results": {"notes": ["Within 1.5 eV of the Fermi level the density of states, per eV and atom and averaged over about 0.1 eV, is highest (1.48) at the lower end of that range. Within 1.5 eV of the Fermi level it is lowest (0.36) at −0.30 eV."]}, "run_times": {"this_property": ["Our DFT code, r²SCAN single point with density of states, 2 runs (10 atoms, 160 k-points, 945-point k-mesh for the density of states): 17 to 33 s each on 16 vCPUs.", "Of these, the runs added for the analysis of the shells (methods run: r²SCAN) used 8.8 vCPU-minutes.", "Of these, the runs added for the analysis of the Fermi level (methods run: r²SCAN) used 4.5 vCPU-minutes.", "A calculation may also rest on runs that weren't added for it."]}}